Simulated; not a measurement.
{"formula": "Cr4SnGeN2", "space_group": "P-6m2", "property": "optical response and colour of a metal", "method": {"name": "r²SCAN", "program": "dft", "known_error": "In our tests on 21 metals, its reflectance near 633 nm missed the measured one by 4 percentage points in the median, but by 19 to 28 in copper, TiN and AuAl₂, and in an earlier test by 38 in VN."}, "notes": ["The spectrum is that of independent particles, without local fields or spin–orbit coupling. The free electrons' damping isn't calculated, but taken as 0.1 eV. The transitions between bands are smeared by 0.1 eV, and their lifetimes, which would smooth peaks and dips, are left out.", "A reflectance is a flat surface's at normal incidence, and the colour is that of its mirror reflection in daylight. They and ε are means over polarisations. The film is free-standing and has that mean ε, and the sunlight is AM1.5G. The sphere is far smaller than the wavelength, and a value for a range is a mean over photon energy.", "These are the figures of the magnetic order that is given, and can change much with that order. The plasma energy and colour can be far off if the moments are false.", "The lowest plasmon is taken as the first energy at which ε₁ rises through zero with an ε₂ under 2, or under 5 if that zero is sharp. The strongest peak of energy loss can lie far higher. Over 8 eV ε₁ often grazes zero, so the plasmon can be many eV wide, and another zero could have counted. Its energy hasn't been tested against measurement.", "The remaining notes are on the crystal's structure and ground state.", "r²SCAN can give a metal moments that are too large, or that the real one lacks, and can choose the wrong order.", "r²SCAN's large moments on Cr made several metals' volumes over 5% too large in our tests.", "r²SCAN puts the magnetic metals Cr, Fe and Co too low in energy beside many of their compounds, so this crystal's energy above the hull may be too high."], "structure": {"cell": {"a": 3.061, "c": 12.484}, "sites": [["Cr", "2g", 0, 0, 0.3441], ["Cr", "2h", "1/3", "2/3", 0.1801], ["Sn", "1a", 0, 0, 0], ["Ge", "1d", "1/3", "2/3", 0.5], ["N", "2i", "2/3", "1/3", 0.2533]], "relaxed_in": "r²SCAN", "starting_structure": "a calculated one from the Open Quantum Materials Database"}, "values": {"unscreened_plasma_energy_of_free_electrons_eV": 3.2, "least_unscreened_plasma_energy_over_polarisations_eV": 1.6, "polarisation_of_plasmon_and_onset": "across c", "lowest_plasmon_eV": 15.46, "interband_onset_eV": null, "reflectance_percent": {"450 nm": 48, "550 nm": 51, "633 nm": 54, "650 nm": 54}, "permittivity_at_633_nm": {"ε1": 5.9, "ε2": 25}, "interband_ε2": {"0.5 eV": 27, "0.75 eV": 31, "1 eV": 36, "1.25 eV": 31, "1.5 eV": 28, "2 eV": 25, "3 eV": 17, "5 eV": 9.3}, "colour_CIELAB": {"L*": 77, "a*": 2, "b*": 4, "C*": 4}, "sunlight_absorbed_by_an_opaque_piece_percent": 46, "daylight_through_a_10_nm_film_percent": 22, "width_of_hyperbolic_range_eV": 0.06, "absorption_of_a_small_sphere_in_water_um2_per_um3": {"400 to 700 nm": 12, "700 to 1350 nm": 4.3}, "mean_interband_ε2_from_800_to_2500_nm": 32}, "ground_state": {"method": "r²SCAN", "program": "dft", "energy_above_hull_meV_per_atom": 120, "magnetic_order": "antiferromagnetic"}, "notes_on_the_results": {"notes": ["The free electrons' plasma energy is 3.20 eV (3.7 across c and 1.6 along c). The plasmon is given for light polarised across c, where the crystal conducts best. That polarisation's ε₁ first rises through zero at 0.56 eV, but with an ε₂ of 35 that is too damped to count as a plasmon. The lowest zero that is sharp, or has little loss, is the plasmon at 15.46 eV.", "Up to 8 eV, the mean ε₂ of the transitions between bands has local peaks of 35 at 1.0 eV and 18 at 4.0 eV. For light polarised across c, the ε₂ of the transitions between bands is already over 1 at 0.3 eV, the lowest energy that is looked at, so no onset is given. A clear window, in which it stays under 1 just above the plasmon, is looked for only where the plasmon lies under 5 eV.", "At 633 nm, depending on the polarisation, it reflects 57% across c and 49% along c, a contrast of 8 points.", "The absorption of a small sphere of it in water has no strong, clear peak between 0.5 and 5 eV, but rises to 58 μm² per μm³ by 5 eV. The sphere's plasmon needs ε₁ near −3.5 and a small ε₂.", "From 0.3 eV, the lowest energy that is looked at, to 0.36 eV the crystal is hyperbolic: ε₁ is negative for one polarisation and positive for another, and in both larger in size than ε₂. The loss matters least at 0.32 eV, where ε is −69 + 48i across c and 35 + 25i along c. Its upper end is set by the negative ε₁, and just beyond it ε is −39 + 40i across c."]}, "run_times": {"this_property": ["r²SCAN single point with independent-particle optics (8 atoms, 1,024 k-points, 101 bands, k·p interpolation between the k-points, spin-polarised): 66 s on 16 vCPUs (Intel Xeon)."]}}